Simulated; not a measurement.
{"formula": "Li2B3O4F3", "space_group": "P2_12_12_1", "property": "second-order optical susceptibility", "method": {"name": "r²SCAN perturbation theory to third order, for the electrons at low frequency with the ions held", "program": "The DFT code, with our own scripts for the figures over directions", "known_error": "In our tests on 17 crystals with gaps over 1.5 eV in r²SCAN, a main entry was typically 15% from the one measured with infrared light and at worst 3 times it, in NaNO₂, and small entries were far rougher."}, "notes": ["The response has local fields but no excitons, and keeps r²SCAN's own gap, which is about 7.3 eV on its k-mesh, though a mesh can miss the band edges.", "d is half of χ⁽²⁾, in Voigt's notation with x, y and z along a, b and c. Symmetry, and Kleinman's at low frequency, gives the entries that aren't listed, and all change sign in the inverted crystal.", "A powder's d is Kurtz and Perry's root mean square over orientations, which ignores phase matching. The largest d is a size, without its sign.", "Miller's ratio is the powder's d over the cube of the mean linear susceptibility.", "The remaining notes are on the crystal's structure and ground state.", "The gap in r²SCAN is typically 20 to 30% too narrow, by our tests."], "structure": {"cell": {"a": 4.848, "b": 8.741, "c": 12.287}, "sites": [["Li", "4a", 0.0856, 0.1457, 0.1031], ["Li", "4a", 0.1697, 0.208, 0.5706], ["B", "4a", 0.0181, 0.921, 0.2689], ["B", "4a", 0.0877, 0.1809, 0.3401], ["B", "4a", 0.0934, 0.4684, 0.0381], ["O", "4a", 0.0296, 0.626, 0.0582], ["O", "4a", 0.0441, 0.3662, 0.1293], ["O", "4a", 0.0445, 0.8271, 0.1812], ["O", "4a", 0.0584, 0.0736, 0.2511], ["F", "4a", 0.0651, 0.9163, 0.5537], ["F", "4a", 0.126, 0.5477, 0.5046], ["F", "4a", 0.1208, 0.7915, 0.854]], "relaxed_in": "r²SCAN", "starting_structure": "a calculated one from the Materials Project"}, "values": {"powder_d_pm_per_V": 0.08, "largest_d_with_pump_and_harmonic_polarised_alike_pm_per_V": 0.11, "light_polarised_for_that_d": "at θ = 55° from z and φ = 45° from x", "d_pm_per_V": {"d14": 0.1}, "refractive_indices_for_light_polarised": {"along a": 1.373, "along b": 1.45, "along c": 1.436}, "miller_ratio_pm_per_V": 0.077}, "ground_state": {"method": "r²SCAN", "program": "dft", "energy_above_hull_meV_per_atom": 0, "magnetic_order": "none"}, "run_times": {"this_property": ["r²SCAN DFPT Raman tensors and χ⁽²⁾ with their ground state (48 atoms, 6 k-points, 48-point k-mesh for the density and further k-points of its own for the field's response): 65 s on 16 vCPUs (AMD EPYC)."]}}